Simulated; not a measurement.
{"formula": "Co3Mn5O16", "space_group": "Cm", "property": "a calculation that gave no result", "of": {"calculation": "magnetocrystalline anisotropy", "settings": {"functional": "r2SCAN", "self-consistent": false}}, "method": {"name": "magnetocrystalline anisotropy, for the crystal as relaxed in r²SCAN+U (U = 2.3 eV on Co and 1.7 eV on Mn)", "program": "dft"}, "notes": ["The remaining notes are on the crystal's structure and ground state.", "In our tests on oxides, the gap in r²SCAN with a U missed measured ones by 0.5 eV on average, and was about as often too wide as too narrow.", "r²SCAN+U can choose the wrong magnetic order, or give one to a crystal that really has none."], "structure": {"cell": {"a": 9.689, "b": 5.611, "c": 8.643, "beta": 90.84}, "sites": [["Co", "2a", 0, 0, 0], ["Co", "4b", 0.0829, 0.2509, 0.4989], ["Mn", "2a", 0.3337, 0, 0.4943], ["Mn", "2a", 0.5001, 0, 0.224], ["Mn", "2a", 0.8333, 0, 0.7216], ["Mn", "4b", 0.2505, 0.2509, 0.9951], ["O", "2a", 0.0016, 0, 0.6021], ["O", "2a", 0.1652, 0, 0.3876], ["O", "2a", 0.1658, 0, 0.8871], ["O", "2a", 0.334, 0, 0.1081], ["O", "2a", 0.4996, 0, 0.6076], ["O", "2a", 0.6467, 0, 0.3727], ["O", "2a", 0.6858, 0, 0.8638], ["O", "2a", 0.8329, 0, 0.1076], ["O", "4b", 0.0827, 0.2486, 0.1058], ["O", "4b", 0.2488, 0.2503, 0.6059], ["O", "4b", 0.409, 0.2814, 0.8679], ["O", "4b", 0.428, 0.2224, 0.3668]], "relaxed_in": "r²SCAN+U (U = 2.3 eV on Co and 1.7 eV on Mn)", "starting_structure": "a calculated one from the Materials Project"}, "ground_state": {"method": "r²SCAN+U", "program": "dft", "energy_above_hull_meV_per_atom": 99, "magnetic_order": "ferrimagnetic"}, "notes_on_the_results": {"notes": ["The anisotropy is not settled, since the spins' response to spin–orbit coupling comes out unstable. An unstable response may be the method's fault, or the calculated collinear order may be no minimum."]}, "run_times": {"this_calculation": ["r²SCAN single point with force-theorem magnetic anisotropy, stopped by an error, 3 runs (24 atoms, 48 k-points, spin-polarised): 61 s to 2.5 min each on 16 vCPUs (AMD EPYC), summing to 4.7 min."]}}